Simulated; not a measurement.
{"material": "Ni3Sb", "structure_type": "space group Pmmn", "space_group": "Pmmn (59)", "method": "Plane-wave PAW DFT, on a perfect, fully ordered crystal. r²SCAN, PBEsol and RPBE each relaxed it at 0 K within its space group, and searched its primitive cell for a lower electronic or magnetic state. Each keeps its own lattice. The main method is r²SCAN, whose lattice and moments any further method takes, with no such search. Spin–orbit coupling is left out unless it's named. Each film or square line is a flawless single crystal at 295 K, with the bulk's bands, and with walls that are assumed to scatter every electron diffusely. Grain boundaries, liners, surface states and confinement are left out, so the narrowest widths only show that model's limit. It's solved in the relaxation-time approximation, in which each state takes the transport time of the nearest patch of the Fermi surface in the bulk's full Boltzmann solution for scattering by phonons. A mean is over 192 evenly spread orientations, as for long grains in series.", "lab_check": "This model passed its lab check on elemental metals' films. With diffuse faces the main method differed from 16 measured rises in resistivity of thin single-crystal films, of 6 elemental metals and nearly all from one laboratory, by 39% on average (12 too low), where our limit for passing is 50%, and gave about half of the one magnet's. It differed from 12 less certain values by a factor of 1.5 on average. An earlier study of this model missed a stricter limit on more films. Lines are unchecked. No compound has a firm check.", "conventional_cell_by_method": {"r²SCAN": {"a_A": 4.2447, "b_A": 5.2729, "c_A": 4.479}, "PBEsol": {"a_A": 4.22, "b_A": 5.2511, "c_A": 4.4795}, "RPBE": {"a_A": 4.3224, "b_A": 5.3793, "c_A": 4.5904}}, "primitive_cell_in_r²SCAN": {"vectors_A": [[4.2447, 0.0, 0.0], [0.0, 5.2729, 0.0], [0.0, 0.0, 4.479]], "fractional_sites": [["Ni", 0.0, 0.0, 0.1851], ["Ni", 0.5, 0.5, 0.8149], ["Ni", 0.0, 0.7504, 0.6731], ["Ni", 0.0, 0.2496, 0.6731], ["Ni", 0.5, 0.2504, 0.3269], ["Ni", 0.5, 0.7496, 0.3269], ["Sb", 0.0, 0.5, 0.179], ["Sb", 0.5, 0.0, 0.821]]}, "largest_difference_from_a_fuller_solution_on_the_Cartesian_axes_at_5_to_20_nm_percent": {"r²SCAN": 0.6, "PBEsol": 0.5, "RPBE": 0.8, "r²SCAN with spin–orbit coupling": 0.8}, "widths_nm": [2, 3, 4, 5, 7, 10, 15, 20, 30, 50], "mean_resistivity_uohm_cm": {"r²SCAN": {"bulk": 11.8, "film": [32.5, 26.2, 22.8, 20.7, 18.2, 16.3, 14.7, 13.9, 13.2, 12.6], "line": [56.9, 42.0, 34.5, 29.9, 24.6, 20.6, 17.5, 16.0, 14.5, 13.4]}, "PBEsol": {"bulk": 11.6, "film": [32.5, 26.1, 22.7, 20.6, 18.1, 16.1, 14.5, 13.7, 13.0, 12.4], "line": [57.3, 42.2, 34.6, 29.9, 24.6, 20.5, 17.4, 15.9, 14.3, 13.2]}, "RPBE": {"bulk": 15.1, "film": [37.8, 30.8, 27.1, 24.8, 22.0, 19.9, 18.2, 17.4, 16.6, 16.0], "line": [63.7, 47.6, 39.4, 34.5, 28.8, 24.5, 21.2, 19.6, 18.0, 16.8]}, "r²SCAN with spin–orbit coupling": {"bulk": 12.3, "film": [33.4, 27.0, 23.5, 21.4, 18.8, 16.8, 15.2, 14.4, 13.7, 13.1], "line": [58.2, 43.1, 35.4, 30.7, 25.3, 21.2, 18.1, 16.5, 15.0, 13.9]}}, "least_and_most_of_the_orientations_tried_in_r²SCAN_uohm_cm": {"film": {"5 nm": [14.4, 29.4], "10 nm": [11.6, 22.2], "20 nm": [10.1, 18.5]}, "line": {"5 nm": [20.2, 42.4], "10 nm": [14.4, 28.6], "20 nm": [11.5, 21.6]}}, "by_top_face_in_r²SCAN_uohm_cm": {"(001), with the current along [100]": {"film": {"5 nm": 14.4, "10 nm": 11.6, "20 nm": 10.1}, "line": {"5 nm": 20.2, "10 nm": 14.4, "20 nm": 11.5}}, "(001), with the current at right angles to [100]": {"film": {"5 nm": 27.5, "10 nm": 21.6, "20 nm": 18.3}, "line": {"5 nm": 42.0, "10 nm": 28.3, "20 nm": 21.4}}, "(100), with the current along [001]": {"film": {"5 nm": 18.9, "10 nm": 15.3, "20 nm": 13.4}, "line": {"5 nm": 29.4, "10 nm": 20.1, "20 nm": 15.6}}, "(100), with the current at right angles to [001]": {"film": {"5 nm": 26.1, "10 nm": 21.0, "20 nm": 18.1}, "line": {"5 nm": 42.0, "10 nm": 28.3, "20 nm": 21.4}}, "(010), with the current along [100]": {"film": {"5 nm": 14.6, "10 nm": 11.7, "20 nm": 10.2}, "line": {"5 nm": 20.3, "10 nm": 14.4, "20 nm": 11.5}}, "(010), with the current at right angles to [100]": {"film": {"5 nm": 20.7, "10 nm": 16.0, "20 nm": 13.6}, "line": {"5 nm": 29.4, "10 nm": 20.1, "20 nm": 15.6}}, "(110), with the current along [001]": {"film": {"5 nm": 20.6, "10 nm": 16.0, "20 nm": 13.6}, "line": {"5 nm": 29.6, "10 nm": 20.3, "20 nm": 15.7}}, "(110), with the current at right angles to [001]": {"film": {"5 nm": 23.4, "10 nm": 17.9, "20 nm": 15.1}, "line": {"5 nm": 33.2, "10 nm": 22.7, "20 nm": 17.4}}, "(101), with the current along [010]": {"film": {"5 nm": 29.4, "10 nm": 22.2, "20 nm": 18.5}, "line": {"5 nm": 42.4, "10 nm": 28.6, "20 nm": 21.6}}, "(101), with the current at right angles to [010]": {"film": {"5 nm": 19.3, "10 nm": 14.7, "20 nm": 12.3}, "line": {"5 nm": 26.2, "10 nm": 18.0, "20 nm": 13.9}}, "(011), with the current along [100]": {"film": {"5 nm": 14.5, "10 nm": 11.6, "20 nm": 10.1}, "line": {"5 nm": 20.3, "10 nm": 14.4, "20 nm": 11.5}}, "(011), with the current at right angles to [100]": {"film": {"5 nm": 22.4, "10 nm": 18.0, "20 nm": 15.7}, "line": {"5 nm": 32.2, "10 nm": 22.9, "20 nm": 18.1}}, "(111), with the current along [10-1]": {"film": {"5 nm": 18.2, "10 nm": 14.2, "20 nm": 12.1}, "line": {"5 nm": 26.1, "10 nm": 17.9, "20 nm": 13.9}}, "(111), with the current at right angles to [10-1]": {"film": {"5 nm": 24.1, "10 nm": 19.0, "20 nm": 16.3}, "line": {"5 nm": 37.6, "10 nm": 25.4, "20 nm": 19.3}}}, "mean_resistivity_of_a_10_nm_line": {"range_across_methods_as_percent_of_their_mean": 18.0, "over_copper's_in_the_same_functional": {"r²SCAN": 2.54, "PBEsol": 2.56, "RPBE": 2.82, "r²SCAN with spin–orbit coupling": 2.62}}, "mean_resistivity_of_a_5_nm_line": {"range_across_methods_as_percent_of_their_mean": 15.0, "over_copper's_in_the_same_functional": {"r²SCAN": 2.06, "PBEsol": 2.09, "RPBE": 2.24, "r²SCAN with spin–orbit coupling": 2.11}}, "run_times": ["r²SCAN relaxation of the crystal, with a search for lower electronic states, in the DFT code (8 atoms): 118 s on 32 vCPUs (AMD EPYC).", "PBEsol relaxation of the crystal, with a search for lower electronic states, in the DFT code (8 atoms): 52 s on 32 vCPUs (AMD EPYC).", "RPBE relaxation of the crystal, with a search for lower electronic states, in the DFT code (8 atoms): 250 s on 32 vCPUs (Intel Xeon).", "r²SCAN phonons and phonon-limited resistivity, in the DFT code (8 atoms): 127 s on one H100.", "PBEsol phonons and phonon-limited resistivity, in the DFT code (8 atoms): 90 s on one H100.", "RPBE phonons and phonon-limited resistivity, in the DFT code (8 atoms): 105 s on one H100.", "r²SCAN with spin–orbit coupling phonons and phonon-limited resistivity, in the DFT code (8 atoms): 672 s on one H100."]}